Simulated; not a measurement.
{"formula": "TaCoRhGa", "space_group": "F-43m", "property": "magnetic ground state among collinear orders", "method": {"name": "r²SCAN", "program": "dft", "known_error": "On metals of V to Ni other than oxides and halides in our tests, it told rightly whether a magnet has a net moment or is an antiferromagnet in 82 of 96, made strong magnets' net moments 14% too large on average, and gave moments to 13 of 22 that have no magnetic order. Its competing phases and elements may have used any of our builds. Put on one zero, their energies agreed within 0.13 meV per atom in nine of ten, but about one magnetic run in fifty ended in another state."}, "notes": ["The moments are spins alone, and a site's is that within a sphere whose radius is about 0.4 of its atom's shortest bond.", "The values with spin–orbit coupling rest on a further run, with no atom moved and the spins started along c. All the others leave it out.", "The polarisation is averaged over about 0.1 eV.", "r²SCAN puts the magnetic metals Cr, Fe and Co too low in energy beside many of their compounds, so one that has been made can seem unstable, most of all where that element is among its competing phases.", "r²SCAN can give a metal moments that are too large, or that the real one lacks, and can choose the wrong order."], "caution": "Some of these results are doubtful; see the notes after them.", "structure": {"cell": {"a": 6.089}, "sites": [["Ta", "4a", 0, 0, 0], ["Co", "4c", 0.25, 0.25, 0.25], ["Rh", "4d", 0.75, 0.75, 0.75], ["Ga", "4b", 0.5, 0.5, 0.5]], "relaxed_in": "r²SCAN", "starting_structure": "a calculated one from the Open Quantum Materials Database"}, "values": {"magnetic_order": "ferromagnetic", "kind_of_order_is_decided_in_this_method": true, "net_moment_μB_per_formula_unit": 2.0, "magnetisation_T": 0.41, "site_moments_μB": {"Ta": 0.06, "Co": 1.64, "Rh": 0.33}, "spin_polarisation_at_fermi_level_percent": 100, "whole_band_gap_of_the_insulating_spin_eV": 0.82, "with_spin_orbit": {"sizes_of_spin_moments_μB": {"Co": 1.63, "Rh": 0.33}, "net_spin_moment_μB_per_formula_unit": 1.99}, "without_it_on_the_same_k_points": {"sizes_of_spin_moments_μB": {"Co": 1.64, "Rh": 0.33}, "net_spin_moment_μB_per_formula_unit": 2.0}, "list_of_orders": [{"order": "parallel spins", "energy_meV_per_magnetic_atom": 0}, {"order": "spins opposed in 1/4 of the Co–Co pairs at 4.31 Å and half at 6.09 Å", "energy_meV_per_magnetic_atom": 11.9}, {"order": "spins opposed in half of the Co–Co pairs at 4.31 Å and all at 6.09 Å", "energy_meV_per_magnetic_atom": 16.6}, {"order": "spins opposed in 2/3 of the Co–Co pairs at 4.31 Å and 1/3 at 6.09 Å", "energy_meV_per_magnetic_atom": 26}]}, "ground_state": {"method": "r²SCAN", "program": "dft", "energy_above_hull_meV_per_atom": 38}, "notes_on_the_results": {"notes": ["By their coarse meshes of k-points, the list's energies can be several meV off.", "This is the lowest state found from seven collinear starts. The list's distances and energies, per Co, are from rougher runs with fewer k-points, on the structure relaxed from parallel spins. With the two compared states relaxed and with the full k-points, the best other state of short period (spins opposed in half of the pairs at 4.31 Å and all at 6.09 Å) lies 16.5 meV per Co higher. An order that turns over less often, as with two layers up and two down, or unevenly, as with one spin in four, lies closer to parallel spins, at +12.0 meV per Co with the full k-points, but isn't counted as the best other state. The gap depends on the magnetic order: on the k-points of the final runs in r²SCAN, an order with opposed spins at +16.5 meV per Co has a gap of about 0.3 eV, where the given order has none. The list leaves out further states, from +34 up.", "It is a half-metal, with its gap in the minority spin."]}}